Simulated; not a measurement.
{"material": "amorphous SiO₂ on GaN", "family": "amorphous insulators on GaN and silicon carbide", "design": {"channel": "GaN", "host": "Si", "guest": null, "share": 0.1, "nitrogen": 0}, "what": "one periodic stack of amorphous SiO₂ and GaN(0001), with two interfaces", "formula": "Ga120H18N120O89Si40", "method": "Quenched from the melt with the learned potential PET-MAD, and partly relaxed in r²SCAN with the channel's inner planes held. The barriers use this stack's line-up, HSE06 edges for the channel, and dielectric-dependent PBE0 edges for the vibrating glass. The channel is two mirrored halves, whose backs are capped with hydrogen and face each other across a gap.", "check_against_measurements": {"summary": "Barriers for holes were compared with 18 photoemission values from three groups, mostly of simple oxides on GaN. A change of insulator within one group's values was 0.63 eV off, against 1.03 eV for predicting no change, but among the metal oxides alone it was hardly better than predicting no change. Barriers for electrons failed the same check (1.6 eV off, no better than no change), and oxynitrides, the interface's own dipole and the other properties are unchecked.", "properties": {"barrier for holes": {"bar": "missed, with an error in a change of 0.63 eV, where 0.5 was allowed and predicting no change gives 1.03", "least_change_taken_as_resolved": "0.65 eV"}}, "failed": {"barrier for electrons": "an error in a change of 1.63 eV, against a bar of 0.50 and 1.60 for predicting no change"}}, "caveats": ["The hybrid's gaps of these glasses can miss those of real films by about 2 eV either way. Silica's is 9.9 eV against a measured 8.9 (Afanas'ev and Stesmans, 2000), and MgO's barriers on GaN are 2.3 eV for holes and 0.1 for electrons, against a measured 1.2 and 2.8 (Supardan and colleagues, 2019)."], "caution": "Some of these results are doubtful; see the notes after them.", "against_photoemission": "In this design's mean, the barrier for holes is 0.33 eV above the median of 2 series of measurements (whose values span 1.2 eV).", "quench_ps": 13.8, "barriers_ev": {"electrons": 3.85, "holes": 2.826}, "r2scan_gap_at_one_k_point_ev": 2.279, "largest_force_left_ev_angstrom": 0.089, "structure_from_learned_potential": {"lattice_angstrom": [[9.567, 5.524, 0.0], [-9.567, 5.524, 0.0], [0.0, 0.0, 45.58]], "sites_fractional": [["Ga", 0.9941, 0.4884, 0.617], ["Ga", 0.1634, 0.8287, 0.6172], ["Ga", 0.0011, 0.9958, 0.6136], ["Ga", 0.1617, 0.329, 0.613], ["Ga", 0.3306, 0.6631, 0.6162], ["Ga", 0.3319, 0.1616, 0.6137], ["Ga", 0.4913, 0.4967, 0.615], ["Ga", 0.6668, 0.8348, 0.6157], ["Ga", 0.4966, 0.9971, 0.617], ["Ga", 0.667, 0.3339, 0.6106], ["Ga", 0.8304, 0.6634, 0.6196], ["Ga", 0.8374, 0.1634, 0.6129], ["N", 0.1606, 0.6591, 0.6032], ["N", 0.3305, 0.994, 0.6014], ["N", 0.1671, 0.1644, 0.6006], ["N", 0.3308, 0.4977, 0.5999], ["N", 0.4976, 0.8312, 0.6023], ["N", 0.5005, 0.3349, 0.601], ["N", 0.6625, 0.6623, 0.6038], ["N", 0.8332, 0.9971, 0.5994], ["N", 0.667, 0.1655, 0.6024], ["N", 0.833, 0.5009, 0.6021], ["N", 0.9955, 0.8247, 0.6022], ["N", 0.9971, 0.3299, 0.5992], ["Ga", 0.1659, 0.6656, 0.5597], ["Ga", 0.3327, 0.9983, 0.5588], ["Ga", 0.1664, 0.1664, 0.558], ["Ga", 0.3333, 0.5004, 0.558], ["Ga", 0.4996, 0.8327, 0.5593], ["Ga", 0.4993, 0.334, 0.5578], ["Ga", 0.6669, 0.6663, 0.5597], ["Ga", 0.8334, 0.9994, 0.5577], ["Ga", 0.6664, 0.1653, 0.5583], ["Ga", 0.8351, 0.5021, 0.5588], ["Ga", 0.9995, 0.8314, 0.5593], ["Ga", 0.9998, 0.3336, 0.5576], ["N", 0.0, 0.5, 0.5445], ["N", 0.1667, 0.8333, 0.5445], ["N", 0.0, 0.0, 0.5445], ["N", 0.1667, 0.3333, 0.5445], ["N", 0.3333, 0.6667, 0.5445], ["N", 0.3333, 0.1667, 0.5445], ["N", 0.5, 0.5, 0.5445], ["N", 0.6667, 0.8333, 0.5445], ["N", 0.5, 0.0, 0.5445], ["N", 0.6667, 0.3333, 0.5445], ["N", 0.8333, 0.6667, 0.5445], ["N", 0.8333, 0.1667, 0.5445], ["Ga", 0.0, 0.5, 0.5016], ["Ga", 0.1667, 0.8333, 0.5016], ["Ga", 0.0, 0.0, 0.5016], ["Ga", 0.1667, 0.3333, 0.5016], ["Ga", 0.3333, 0.6667, 0.5016], ["Ga", 0.3333, 0.1667, 0.5016], ["Ga", 0.5, 0.5, 0.5016], ["Ga", 0.6667, 0.8333, 0.5016], ["Ga", 0.5, 0.0, 0.5016], ["Ga", 0.6667, 0.3333, 0.5016], ["Ga", 0.8333, 0.6667, 0.5016], ["Ga", 0.8333, 0.1667, 0.5016], ["N", 0.1667, 0.6667, 0.4876], ["N", 0.3333, 1.0, 0.4876], ["N", 0.1667, 0.1667, 0.4876], ["N", 0.3333, 0.5, 0.4876], ["N", 0.5, 0.8333, 0.4876], ["N", 0.5, 0.3333, 0.4876], ["N", 0.6667, 0.6667, 0.4876], ["N", 0.8333, 1.0, 0.4876], ["N", 0.6667, 0.1667, 0.4876], ["N", 0.8333, 0.5, 0.4876], ["N", 0.0, 0.8333, 0.4876], ["N", 1.0, 0.3333, 0.4876], ["Ga", 0.1667, 0.6667, 0.4446], ["Ga", 0.3333, 1.0, 0.4446], ["Ga", 0.1667, 0.1667, 0.4446], ["Ga", 0.3333, 0.5, 0.4446], ["Ga", 0.5, 0.8333, 0.4446], ["Ga", 0.5, 0.3333, 0.4446], ["Ga", 0.6667, 0.6667, 0.4446], ["Ga", 0.8333, 1.0, 0.4446], ["Ga", 0.6667, 0.1667, 0.4446], ["Ga", 0.8333, 0.5, 0.4446], ["Ga", 0.0, 0.8333, 0.4446], ["Ga", 1.0, 0.3333, 0.4446], ["N", 0.0, 0.5, 0.4306], ["N", 0.1667, 0.8333, 0.4306], ["N", 0.0, 0.0, 0.4306], ["N", 0.1667, 0.3333, 0.4306], ["N", 0.3333, 0.6667, 0.4306], ["N", 0.3333, 0.1667, 0.4306], ["N", 0.5, 0.5, 0.4306], ["N", 0.6667, 0.8333, 0.4306], ["N", 0.5, 0.0, 0.4306], ["N", 0.6667, 0.3333, 0.4306], ["N", 0.8333, 0.6667, 0.4306], ["N", 0.8333, 0.1667, 0.4306], ["Ga", 0.0, 0.5, 0.3876], ["Ga", 0.1667, 0.8333, 0.3876], ["Ga", 0.0, 0.0, 0.3876], ["Ga", 0.1667, 0.3333, 0.3876], ["Ga", 0.3333, 0.6667, 0.3876], ["Ga", 0.3333, 0.1667, 0.3876], ["Ga", 0.5, 0.5, 0.3876], ["Ga", 0.6667, 0.8333, 0.3876], ["Ga", 0.5, 0.0, 0.3876], ["Ga", 0.6667, 0.3333, 0.3876], ["Ga", 0.8333, 0.6667, 0.3876], ["Ga", 0.8333, 0.1667, 0.3876], ["N", 0.1667, 0.6667, 0.3736], ["N", 0.3333, 1.0, 0.3736], ["N", 0.1667, 0.1667, 0.3736], ["N", 0.3333, 0.5, 0.3736], ["N", 0.5, 0.8333, 0.3736], ["N", 0.5, 0.3333, 0.3736], ["N", 0.6667, 0.6667, 0.3736], ["N", 0.8333, 1.0, 0.3736], ["N", 0.6667, 0.1667, 0.3736], ["N", 0.8333, 0.5, 0.3736], ["N", 0.0, 0.8333, 0.3736], ["N", 1.0, 0.3333, 0.3736], ["H", 0.3333, 1.0, 0.3512], ["H", 0.1667, 0.1667, 0.3512], ["H", 0.3333, 0.5, 0.3512], ["H", 0.5, 0.8333, 0.3512], ["H", 0.6667, 0.6667, 0.3512], ["H", 0.6667, 0.1667, 0.3512], ["H", 0.8333, 0.5, 0.3512], ["H", 0.0, 0.8333, 0.3512], ["H", 1.0, 0.3333, 0.3512], ["Ga", 0.0035, 0.5031, 0.0001], ["Ga", 0.1697, 0.8426, 0.0028], ["Ga", 0.9991, 0.005, 0.0009], ["Ga", 0.1655, 0.3405, 0.9996], ["Ga", 0.335, 0.6707, 0.0016], ["Ga", 0.3295, 0.1661, 0.9978], ["Ga", 0.5043, 0.5008, 0.9972], ["Ga", 0.6631, 0.8356, 0.0034], ["Ga", 0.5027, 0.0067, 0.002], ["Ga", 0.6778, 0.3345, 0.9958], ["Ga", 0.8388, 0.6689, 0.0025], ["Ga", 0.8358, 0.1679, 0.9989], ["N", 0.1702, 0.6733, 0.0145], ["N", 0.334, 0.0059, 0.015], ["N", 0.1682, 0.175, 0.0136], ["N", 0.3395, 0.5049, 0.013], ["N", 0.4944, 0.8365, 0.0162], ["N", 0.5042, 0.3322, 0.0103], ["N", 0.668, 0.6668, 0.0133], ["N", 0.8309, 0.0008, 0.0152], ["N", 0.6724, 0.1707, 0.0139], ["N", 0.835, 0.4986, 0.0147], ["N", 0.0031, 0.8408, 0.0154], ["N", 0.9988, 0.3364, 0.0145], ["Ga", 0.1669, 0.6671, 0.0574], ["Ga", 0.3336, 0.0014, 0.0574], ["Ga", 0.1674, 0.1681, 0.0564], ["Ga", 0.3345, 0.5001, 0.0564], ["Ga", 0.4987, 0.8339, 0.0581], ["Ga", 0.5014, 0.3327, 0.055], ["Ga", 0.6664, 0.6657, 0.0567], ["Ga", 0.8335, 0.0011, 0.0574], ["Ga", 0.6688, 0.1685, 0.0564], ["Ga", 0.833, 0.4981, 0.0568], ["Ga", 0.0003, 0.8347, 0.0577], ["Ga", 0.9994, 0.3334, 0.0568], ["N", 0.0, 0.5, 0.071], ["N", 0.1667, 0.8333, 0.071], ["N", 0.0, 0.0, 0.071], ["N", 0.1667, 0.3333, 0.071], ["N", 0.3333, 0.6667, 0.071], ["N", 0.3333, 0.1667, 0.071], ["N", 0.5, 0.5, 0.071], ["N", 0.6667, 0.8333, 0.071], ["N", 0.5, 0.0, 0.071], ["N", 0.6667, 0.3333, 0.071], ["N", 0.8333, 0.6667, 0.071], ["N", 0.8333, 0.1667, 0.071], ["Ga", 0.0, 0.5, 0.114], ["Ga", 0.1667, 0.8333, 0.114], ["Ga", 0.0, 0.0, 0.114], ["Ga", 0.1667, 0.3333, 0.114], ["Ga", 0.3333, 0.6667, 0.114], ["Ga", 0.3333, 0.1667, 0.114], ["Ga", 0.5, 0.5, 0.114], ["Ga", 0.6667, 0.8333, 0.114], ["Ga", 0.5, 0.0, 0.114], ["Ga", 0.6667, 0.3333, 0.114], ["Ga", 0.8333, 0.6667, 0.114], ["Ga", 0.8333, 0.1667, 0.114], ["N", 0.1667, 0.6667, 0.128], ["N", 0.3333, 1.0, 0.128], ["N", 0.1667, 0.1667, 0.128], ["N", 0.3333, 0.5, 0.128], ["N", 0.5, 0.8333, 0.128], ["N", 0.5, 0.3333, 0.128], ["N", 0.6667, 0.6667, 0.128], ["N", 0.8333, 1.0, 0.128], ["N", 0.6667, 0.1667, 0.128], ["N", 0.8333, 0.5, 0.128], ["N", 0.0, 0.8333, 0.128], ["N", 1.0, 0.3333, 0.128], ["Ga", 0.1667, 0.6667, 0.1709], ["Ga", 0.3333, 1.0, 0.1709], ["Ga", 0.1667, 0.1667, 0.1709], ["Ga", 0.3333, 0.5, 0.1709], ["Ga", 0.5, 0.8333, 0.1709], ["Ga", 0.5, 0.3333, 0.1709], ["Ga", 0.6667, 0.6667, 0.1709], ["Ga", 0.8333, 1.0, 0.1709], ["Ga", 0.6667, 0.1667, 0.1709], ["Ga", 0.8333, 0.5, 0.1709], ["Ga", 0.0, 0.8333, 0.1709], ["Ga", 1.0, 0.3333, 0.1709], ["N", 0.0, 0.5, 0.185], ["N", 0.1667, 0.8333, 0.185], ["N", 0.0, 0.0, 0.185], ["N", 0.1667, 0.3333, 0.185], ["N", 0.3333, 0.6667, 0.185], ["N", 0.3333, 0.1667, 0.185], ["N", 0.5, 0.5, 0.185], ["N", 0.6667, 0.8333, 0.185], ["N", 0.5, 0.0, 0.185], ["N", 0.6667, 0.3333, 0.185], ["N", 0.8333, 0.6667, 0.185], ["N", 0.8333, 0.1667, 0.185], ["Ga", 0.0, 0.5, 0.2279], ["Ga", 0.1667, 0.8333, 0.2279], ["Ga", 0.0, 0.0, 0.2279], ["Ga", 0.1667, 0.3333, 0.2279], ["Ga", 0.3333, 0.6667, 0.2279], ["Ga", 0.3333, 0.1667, 0.2279], ["Ga", 0.5, 0.5, 0.2279], ["Ga", 0.6667, 0.8333, 0.2279], ["Ga", 0.5, 0.0, 0.2279], ["Ga", 0.6667, 0.3333, 0.2279], ["Ga", 0.8333, 0.6667, 0.2279], ["Ga", 0.8333, 0.1667, 0.2279], ["N", 0.1667, 0.6667, 0.242], ["N", 0.3333, 1.0, 0.242], ["N", 0.1667, 0.1667, 0.242], ["N", 0.3333, 0.5, 0.242], ["N", 0.5, 0.8333, 0.242], ["N", 0.5, 0.3333, 0.242], ["N", 0.6667, 0.6667, 0.242], ["N", 0.8333, 1.0, 0.242], ["N", 0.6667, 0.1667, 0.242], ["N", 0.8333, 0.5, 0.242], ["N", 0.0, 0.8333, 0.242], ["N", 1.0, 0.3333, 0.242], ["H", 0.3333, 1.0, 0.2643], ["H", 0.1667, 0.1667, 0.2643], ["H", 0.3333, 0.5, 0.2643], ["H", 0.5, 0.8333, 0.2643], ["H", 0.6667, 0.6667, 0.2643], ["H", 0.6667, 0.1667, 0.2643], ["H", 0.8333, 0.5, 0.2643], ["H", 0.0, 0.8333, 0.2643], ["H", 1.0, 0.3333, 0.2643], ["Si", 0.7451, 0.7255, 0.7424], ["O", 0.1227, 0.2958, 0.7513], ["O", 0.263, 0.4564, 0.703], ["Si", 0.4668, 0.5142, 0.9248], ["O", 0.8005, 0.5928, 0.8204], ["O", 0.3681, 0.1838, 0.6522], ["O", 0.92, 0.8711, 0.813], ["O", 0.7113, 0.8734, 0.6541], ["O", 0.7791, 0.7008, 0.9202], ["Si", 0.86, 0.9948, 0.6659], ["O", 0.3112, 0.4809, 0.9198], ["O", 0.5254, 0.0725, 0.8294], ["Si", 0.7751, 0.7192, 0.8083], ["Si", 0.228, 0.7044, 0.7385], ["Si", 0.73, 0.9669, 0.7227], ["Si", 0.0519, 0.0146, 0.8256], ["O", 0.1483, 0.3888, 0.9623], ["O", 0.7284, 0.2118, 0.6839], ["O", 0.9162, 0.8155, 0.7443], ["Si", 0.0062, 0.43, 0.8848], ["Si", 0.4553, 0.2886, 0.7707], ["O", 0.7455, 0.3448, 0.9579], ["Si", 0.5774, 0.0714, 0.6868], ["O", 0.7221, 0.0121, 0.8464], ["O", 0.2601, 0.218, 0.8893], ["O", 0.6039, 0.8285, 0.9663], ["O", 0.0643, 0.7234, 0.8244], ["O", 0.0732, 0.3574, 0.8636], ["O", 0.3326, 0.6326, 0.6555], ["O", 0.748, 0.4596, 0.907], ["O", 0.3694, 0.7665, 0.7572], ["O", 0.7795, 0.1623, 0.8006], ["O", 0.4125, 0.447, 0.6575], ["Si", 0.4901, 0.0369, 0.9288], ["O", 0.3017, 0.8446, 0.8508], ["O", 0.6037, 0.4081, 0.6698], ["O", 0.55, 0.6963, 0.9189], ["O", 0.1246, 0.5258, 0.909], ["O", 0.2561, 0.5965, 0.8412], ["Si", 0.7378, 0.5421, 0.6868], ["O", 0.1867, 0.9958, 0.8314], ["O", 0.3394, 0.0049, 0.917], ["O", 0.5073, 0.0077, 0.656], ["O", 0.1551, 0.8467, 0.958], ["O", 0.9935, 0.9932, 0.6533], ["O", 0.8689, 0.5646, 0.755], ["O", 0.2613, 0.7689, 0.7055], ["Si", 0.5549, 0.2345, 0.8326], ["O", 0.0074, 0.7178, 0.7045], ["Si", 0.179, 0.284, 0.7838], ["Si", 0.2035, 0.4327, 0.8407], ["O", 0.139, 0.5355, 0.7391], ["Si", 0.026, 0.6831, 0.9499], ["O", 0.0052, 0.6767, 0.9153], ["O", 0.335, 0.67, 0.9549], ["O", 0.6088, 0.1776, 0.9133], ["O", 0.3328, 0.4087, 0.8494], ["O", 0.7803, 0.4471, 0.7071], ["Si", 0.4229, 0.8813, 0.7832], ["O", 0.822, 0.6388, 0.6593], ["O", 0.0995, 0.9776, 0.9115], ["O", 0.4955, 0.0411, 0.9636], ["Si", 0.1998, 0.5104, 0.9385], ["Si", 0.8908, 0.2877, 0.6752], ["O", 0.3648, 0.2661, 0.704], ["O", 0.1605, 0.3849, 0.807], ["Si", 0.3503, 0.1201, 0.7174], ["O", 0.5518, 0.0231, 0.7701], ["O", 0.796, 0.0862, 0.7474], ["O", 0.4585, 0.8101, 0.8105], ["Si", 0.928, 0.6212, 0.8435], ["Si", 0.2124, 0.8675, 0.8253], ["Si", 0.7458, 0.3251, 0.9228], ["Si", 0.4354, 0.3194, 0.6722], ["O", 0.8888, 0.6612, 0.9653], ["O", 0.8598, 0.0026, 0.7009], ["O", 0.7789, 0.9478, 0.9249], ["O", 0.0286, 0.0594, 0.8587], ["O", 0.8596, 0.1616, 0.9595], ["O", 0.5106, 0.494, 0.9567], ["O", 0.9884, 0.3182, 0.7037], ["Si", 0.3767, 0.7565, 0.842], ["O", 0.2739, 0.1238, 0.9594], ["O", 0.3615, 0.1428, 0.7527], ["O", 0.7061, 0.6681, 0.7759], ["O", 0.7186, 0.2819, 0.8426], ["O", 0.0946, 0.1305, 0.7996], ["O", 0.6723, 0.8177, 0.7379], ["Si", 0.2831, 0.4798, 0.668], ["O", 0.7462, 0.2868, 0.7543], ["O", 0.167, 0.828, 0.6566], ["O", 0.9824, 0.0053, 0.9615], ["O", 0.7467, 0.8269, 0.8761], ["Si", 0.9149, 0.0756, 0.9411], ["O", 0.6003, 0.9608, 0.7056], ["Si", 0.0969, 0.1017, 0.8919], ["O", 0.4964, 0.8965, 0.9194], ["Si", 0.6956, 0.128, 0.8313], ["O", 0.4875, 0.1183, 0.7065], ["O", 0.8827, 0.6875, 0.8701], ["O", 0.0161, 0.1571, 0.9129], ["Si", 0.1636, 0.8273, 0.6912], ["O", 0.875, 0.3229, 0.9051], ["O", 0.8787, 0.1527, 0.6539], ["Si", 0.1264, 0.3964, 0.7247], ["Si", 0.3916, 0.3398, 0.8726], ["O", 0.1492, 0.3554, 0.652], ["O", 0.297, 0.9031, 0.7948], ["O", 0.9618, 0.5123, 0.8608], ["Si", 0.9808, 0.7133, 0.7399], ["O", 0.5002, 0.7775, 0.8636], ["O", 0.0675, 0.5681, 0.9609], ["O", 0.5287, 0.2762, 0.8004], ["O", 0.5865, 0.3939, 0.7499], ["Si", 0.7422, 0.4202, 0.7418], ["Si", 0.8495, 0.6249, 0.9028], ["Si", 0.7162, 0.1409, 0.768], ["O", 0.5018, 0.4521, 0.8961], ["Si", 0.7247, 0.8016, 0.9102], ["O", 0.9261, 0.4154, 0.6535], ["Si", 0.493, 0.7826, 0.9412], ["Si", 0.6575, 0.8443, 0.8508], ["O", 0.2131, 0.9808, 0.7062], ["Si", 0.2142, 0.9972, 0.9365], ["O", 0.6614, 0.7478, 0.8247], ["O", 0.3453, 0.3386, 0.7797], ["O", 0.7027, 0.6266, 0.7125], ["O", 0.4767, 0.2765, 0.8562], ["O", 0.1287, 0.756, 0.7544]]}, "structure_after_r2scan": {"lattice_angstrom": [[9.567, 5.524, 0.0], [-9.567, 5.524, 0.0], [0.0, 0.0, 45.58]], "sites_fractional": [["Ga", 0.9942, 0.4878, 0.6173], ["Ga", 0.1639, 0.8282, 0.6173], ["Ga", 0.0018, 0.9955, 0.6141], ["Ga", 0.1623, 0.329, 0.6135], ["Ga", 0.3313, 0.6625, 0.6166], ["Ga", 0.3323, 0.161, 0.6141], ["Ga", 0.4919, 0.4955, 0.6152], ["Ga", 0.6677, 0.8343, 0.6161], ["Ga", 0.4974, 0.9966, 0.6172], ["Ga", 0.6676, 0.3335, 0.6117], ["Ga", 0.8306, 0.662, 0.6196], ["Ga", 0.8377, 0.163, 0.6134], ["N", 0.1614, 0.6585, 0.6034], ["N", 0.3313, 0.9938, 0.6016], ["N", 0.1676, 0.1643, 0.6009], ["N", 0.3314, 0.4971, 0.6002], ["N", 0.4983, 0.8306, 0.6026], ["N", 0.5013, 0.3339, 0.6012], ["N", 0.663, 0.6618, 0.6039], ["N", 0.8342, 0.9972, 0.5997], ["N", 0.6676, 0.1654, 0.6027], ["N", 0.8332, 0.4995, 0.6021], ["N", 0.996, 0.8247, 0.6023], ["N", 0.9976, 0.3293, 0.5996], ["Ga", 0.1659, 0.6655, 0.5599], ["Ga", 0.3327, 0.9981, 0.559], ["Ga", 0.1664, 0.1664, 0.5584], ["Ga", 0.3333, 0.5003, 0.5582], ["Ga", 0.4996, 0.8327, 0.5595], ["Ga", 0.4995, 0.3341, 0.558], ["Ga", 0.6669, 0.6663, 0.5598], ["Ga", 0.8335, 0.9994, 0.5579], ["Ga", 0.6665, 0.1653, 0.5586], ["Ga", 0.835, 0.502, 0.5589], ["Ga", 0.9994, 0.8313, 0.5595], ["Ga", 0.9999, 0.3336, 0.5578], ["N", 0.0, 0.5, 0.5445], ["N", 0.1667, 0.8333, 0.5445], ["N", 0.0, 0.0, 0.5445], ["N", 0.1667, 0.3333, 0.5445], ["N", 0.3333, 0.6667, 0.5445], ["N", 0.3333, 0.1667, 0.5445], ["N", 0.5, 0.5, 0.5445], ["N", 0.6667, 0.8333, 0.5445], ["N", 0.5, 0.0, 0.5445], ["N", 0.6667, 0.3333, 0.5445], ["N", 0.8333, 0.6667, 0.5445], ["N", 0.8333, 0.1667, 0.5445], ["Ga", 0.0, 0.5, 0.5016], ["Ga", 0.1667, 0.8333, 0.5016], ["Ga", 0.0, 0.0, 0.5016], ["Ga", 0.1667, 0.3333, 0.5016], ["Ga", 0.3333, 0.6667, 0.5016], ["Ga", 0.3333, 0.1667, 0.5016], ["Ga", 0.5, 0.5, 0.5016], ["Ga", 0.6667, 0.8333, 0.5016], ["Ga", 0.5, 0.0, 0.5016], ["Ga", 0.6667, 0.3333, 0.5016], ["Ga", 0.8333, 0.6667, 0.5016], ["Ga", 0.8333, 0.1667, 0.5016], ["N", 0.1667, 0.6667, 0.4876], ["N", 0.3333, 1.0, 0.4876], ["N", 0.1667, 0.1667, 0.4876], ["N", 0.3333, 0.5, 0.4876], ["N", 0.5, 0.8333, 0.4876], ["N", 0.5, 0.3333, 0.4876], ["N", 0.6667, 0.6667, 0.4876], ["N", 0.8333, 1.0, 0.4876], ["N", 0.6667, 0.1667, 0.4876], ["N", 0.8333, 0.5, 0.4876], ["N", 0.0, 0.8333, 0.4876], ["N", 1.0, 0.3333, 0.4876], ["Ga", 0.1667, 0.6667, 0.4446], ["Ga", 0.3333, 1.0, 0.4446], ["Ga", 0.1667, 0.1667, 0.4446], ["Ga", 0.3333, 0.5, 0.4446], ["Ga", 0.5, 0.8333, 0.4446], ["Ga", 0.5, 0.3333, 0.4446], ["Ga", 0.6667, 0.6667, 0.4446], ["Ga", 0.8333, 1.0, 0.4446], ["Ga", 0.6667, 0.1667, 0.4446], ["Ga", 0.8333, 0.5, 0.4446], ["Ga", 0.0, 0.8333, 0.4446], ["Ga", 1.0, 0.3333, 0.4446], ["N", 0.0, 0.5, 0.4306], ["N", 0.1667, 0.8333, 0.4306], ["N", 0.0, 0.0, 0.4306], ["N", 0.1667, 0.3333, 0.4306], ["N", 0.3333, 0.6667, 0.4306], ["N", 0.3333, 0.1667, 0.4306], ["N", 0.5, 0.5, 0.4306], ["N", 0.6667, 0.8333, 0.4306], ["N", 0.5, 0.0, 0.4306], ["N", 0.6667, 0.3333, 0.4306], ["N", 0.8333, 0.6667, 0.4306], ["N", 0.8333, 0.1667, 0.4306], ["Ga", 0.0, 0.5, 0.3876], ["Ga", 0.1667, 0.8333, 0.3876], ["Ga", 0.0, 0.0, 0.3876], ["Ga", 0.1667, 0.3333, 0.3876], ["Ga", 0.3333, 0.6667, 0.3876], ["Ga", 0.3333, 0.1667, 0.3876], ["Ga", 0.5, 0.5, 0.3876], ["Ga", 0.6667, 0.8333, 0.3876], ["Ga", 0.5, 0.0, 0.3876], ["Ga", 0.6667, 0.3333, 0.3876], ["Ga", 0.8333, 0.6667, 0.3876], ["Ga", 0.8333, 0.1667, 0.3876], ["N", 0.1667, 0.6667, 0.3736], ["N", 0.3333, 1.0, 0.3736], ["N", 0.1667, 0.1667, 0.3736], ["N", 0.3333, 0.5, 0.3736], ["N", 0.5, 0.8333, 0.3736], ["N", 0.5, 0.3333, 0.3736], ["N", 0.6667, 0.6667, 0.3736], ["N", 0.8333, 1.0, 0.3736], ["N", 0.6667, 0.1667, 0.3736], ["N", 0.8333, 0.5, 0.3736], ["N", 0.0, 0.8333, 0.3736], ["N", 1.0, 0.3333, 0.3736], ["H", 0.3333, 1.0, 0.3512], ["H", 0.1667, 0.1667, 0.3512], ["H", 0.3333, 0.5, 0.3512], ["H", 0.5, 0.8333, 0.3512], ["H", 0.6667, 0.6667, 0.3512], ["H", 0.6667, 0.1667, 0.3512], ["H", 0.8333, 0.5, 0.3512], ["H", 0.0, 0.8333, 0.3512], ["H", 1.0, 0.3333, 0.3512], ["Ga", 0.0032, 0.503, 0.9997], ["Ga", 0.1701, 0.8428, 0.0025], ["Ga", 0.9989, 0.005, 0.0008], ["Ga", 0.1656, 0.3407, 0.9994], ["Ga", 0.3349, 0.671, 0.0014], ["Ga", 0.3293, 0.166, 0.9975], ["Ga", 0.504, 0.5005, 0.9973], ["Ga", 0.663, 0.8354, 0.0033], ["Ga", 0.5029, 0.0071, 0.0018], ["Ga", 0.6786, 0.3345, 0.9956], ["Ga", 0.8395, 0.6692, 0.0023], ["Ga", 0.8363, 0.168, 0.9987], ["N", 0.1698, 0.6733, 0.0143], ["N", 0.3343, 0.0061, 0.0148], ["N", 0.1681, 0.175, 0.0134], ["N", 0.3395, 0.5054, 0.0129], ["N", 0.4946, 0.8369, 0.016], ["N", 0.5045, 0.3319, 0.0102], ["N", 0.6685, 0.6669, 0.0132], ["N", 0.8309, 0.0007, 0.0151], ["N", 0.6728, 0.1707, 0.0138], ["N", 0.8356, 0.4988, 0.0145], ["N", 0.0039, 0.8413, 0.0152], ["N", 0.9992, 0.337, 0.0143], ["Ga", 0.1669, 0.6672, 0.0572], ["Ga", 0.3336, 0.0014, 0.0572], ["Ga", 0.1674, 0.1682, 0.0562], ["Ga", 0.3344, 0.5002, 0.0564], ["Ga", 0.4986, 0.834, 0.058], ["Ga", 0.5013, 0.3326, 0.0549], ["Ga", 0.6664, 0.6657, 0.0566], ["Ga", 0.8335, 0.0011, 0.0573], ["Ga", 0.6688, 0.1685, 0.0563], ["Ga", 0.8331, 0.4981, 0.0567], ["Ga", 0.0004, 0.8348, 0.0576], ["Ga", 0.9994, 0.3334, 0.0567], ["N", 0.0, 0.5, 0.071], ["N", 0.1667, 0.8333, 0.071], ["N", 0.0, 0.0, 0.071], ["N", 0.1667, 0.3333, 0.071], ["N", 0.3333, 0.6667, 0.071], ["N", 0.3333, 0.1667, 0.071], ["N", 0.5, 0.5, 0.071], ["N", 0.6667, 0.8333, 0.071], ["N", 0.5, 0.0, 0.071], ["N", 0.6667, 0.3333, 0.071], ["N", 0.8333, 0.6667, 0.071], ["N", 0.8333, 0.1667, 0.071], ["Ga", 0.0, 0.5, 0.114], ["Ga", 0.1667, 0.8333, 0.114], ["Ga", 0.0, 0.0, 0.114], ["Ga", 0.1667, 0.3333, 0.114], ["Ga", 0.3333, 0.6667, 0.114], ["Ga", 0.3333, 0.1667, 0.114], ["Ga", 0.5, 0.5, 0.114], ["Ga", 0.6667, 0.8333, 0.114], ["Ga", 0.5, 0.0, 0.114], ["Ga", 0.6667, 0.3333, 0.114], ["Ga", 0.8333, 0.6667, 0.114], ["Ga", 0.8333, 0.1667, 0.114], ["N", 0.1667, 0.6667, 0.128], ["N", 0.3333, 1.0, 0.128], ["N", 0.1667, 0.1667, 0.128], ["N", 0.3333, 0.5, 0.128], ["N", 0.5, 0.8333, 0.128], ["N", 0.5, 0.3333, 0.128], ["N", 0.6667, 0.6667, 0.128], ["N", 0.8333, 1.0, 0.128], ["N", 0.6667, 0.1667, 0.128], ["N", 0.8333, 0.5, 0.128], ["N", 0.0, 0.8333, 0.128], ["N", 1.0, 0.3333, 0.128], ["Ga", 0.1667, 0.6667, 0.1709], ["Ga", 0.3333, 1.0, 0.1709], ["Ga", 0.1667, 0.1667, 0.1709], ["Ga", 0.3333, 0.5, 0.1709], ["Ga", 0.5, 0.8333, 0.1709], ["Ga", 0.5, 0.3333, 0.1709], ["Ga", 0.6667, 0.6667, 0.1709], ["Ga", 0.8333, 1.0, 0.1709], ["Ga", 0.6667, 0.1667, 0.1709], ["Ga", 0.8333, 0.5, 0.1709], ["Ga", 0.0, 0.8333, 0.1709], ["Ga", 1.0, 0.3333, 0.1709], ["N", 0.0, 0.5, 0.185], ["N", 0.1667, 0.8333, 0.185], ["N", 0.0, 0.0, 0.185], ["N", 0.1667, 0.3333, 0.185], ["N", 0.3333, 0.6667, 0.185], ["N", 0.3333, 0.1667, 0.185], ["N", 0.5, 0.5, 0.185], ["N", 0.6667, 0.8333, 0.185], ["N", 0.5, 0.0, 0.185], ["N", 0.6667, 0.3333, 0.185], ["N", 0.8333, 0.6667, 0.185], ["N", 0.8333, 0.1667, 0.185], ["Ga", 0.0, 0.5, 0.2279], ["Ga", 0.1667, 0.8333, 0.2279], ["Ga", 0.0, 0.0, 0.2279], ["Ga", 0.1667, 0.3333, 0.2279], ["Ga", 0.3333, 0.6667, 0.2279], ["Ga", 0.3333, 0.1667, 0.2279], ["Ga", 0.5, 0.5, 0.2279], ["Ga", 0.6667, 0.8333, 0.2279], ["Ga", 0.5, 0.0, 0.2279], ["Ga", 0.6667, 0.3333, 0.2279], ["Ga", 0.8333, 0.6667, 0.2279], ["Ga", 0.8333, 0.1667, 0.2279], ["N", 0.1667, 0.6667, 0.242], ["N", 0.3333, 1.0, 0.242], ["N", 0.1667, 0.1667, 0.242], ["N", 0.3333, 0.5, 0.242], ["N", 0.5, 0.8333, 0.242], ["N", 0.5, 0.3333, 0.242], ["N", 0.6667, 0.6667, 0.242], ["N", 0.8333, 1.0, 0.242], ["N", 0.6667, 0.1667, 0.242], ["N", 0.8333, 0.5, 0.242], ["N", 0.0, 0.8333, 0.242], ["N", 1.0, 0.3333, 0.242], ["H", 0.3333, 1.0, 0.2643], ["H", 0.1667, 0.1667, 0.2643], ["H", 0.3333, 0.5, 0.2643], ["H", 0.5, 0.8333, 0.2643], ["H", 0.6667, 0.6667, 0.2643], ["H", 0.6667, 0.1667, 0.2643], ["H", 0.8333, 0.5, 0.2643], ["H", 0.0, 0.8333, 0.2643], ["H", 1.0, 0.3333, 0.2643], ["Si", 0.7454, 0.7237, 0.7424], ["O", 0.1242, 0.2962, 0.7514], ["O", 0.2641, 0.456, 0.7034], ["Si", 0.4665, 0.5132, 0.9248], ["O", 0.8017, 0.5927, 0.8203], ["O", 0.3676, 0.183, 0.6526], ["O", 0.9217, 0.8712, 0.8127], ["O", 0.7122, 0.873, 0.6545], ["O", 0.7792, 0.6996, 0.9199], ["Si", 0.8606, 0.9943, 0.6663], ["O", 0.3112, 0.4804, 0.9197], ["O", 0.5271, 0.072, 0.8296], ["Si", 0.7768, 0.7194, 0.8082], ["Si", 0.229, 0.7049, 0.7384], ["Si", 0.7304, 0.9651, 0.7229], ["Si", 0.0533, 0.0146, 0.8254], ["O", 0.1483, 0.3887, 0.9621], ["O", 0.729, 0.2107, 0.6842], ["O", 0.9164, 0.8141, 0.7442], ["Si", 0.008, 0.4301, 0.8845], ["Si", 0.4569, 0.2875, 0.7709], ["O", 0.7472, 0.345, 0.9578], ["Si", 0.5782, 0.0699, 0.687], ["O", 0.7245, 0.0131, 0.8465], ["O", 0.2603, 0.2164, 0.8892], ["O", 0.6041, 0.8276, 0.9661], ["O", 0.0659, 0.7235, 0.8242], ["O", 0.0754, 0.3579, 0.8634], ["O", 0.3326, 0.6317, 0.6559], ["O", 0.7495, 0.459, 0.9068], ["O", 0.3704, 0.7671, 0.757], ["O", 0.781, 0.1621, 0.8007], ["O", 0.4132, 0.4463, 0.6579], ["Si", 0.4916, 0.0366, 0.9285], ["O", 0.3034, 0.8449, 0.8507], ["O", 0.6041, 0.4064, 0.67], ["O", 0.5502, 0.6951, 0.9187], ["O", 0.1258, 0.5263, 0.9087], ["O", 0.2587, 0.5972, 0.8412], ["Si", 0.7384, 0.5405, 0.6868], ["O", 0.1878, 0.9956, 0.8314], ["O", 0.341, 0.005, 0.9166], ["O", 0.5082, 0.0066, 0.6562], ["O", 0.1563, 0.8474, 0.9577], ["O", 0.9945, 0.9934, 0.6538], ["O", 0.8705, 0.5639, 0.7549], ["O", 0.2618, 0.7688, 0.7054], ["Si", 0.5567, 0.2338, 0.8328], ["O", 0.0083, 0.7171, 0.7044], ["Si", 0.1813, 0.2844, 0.7839], ["Si", 0.2061, 0.4334, 0.8406], ["O", 0.1401, 0.536, 0.7392], ["Si", 0.0267, 0.684, 0.9496], ["O", 0.0058, 0.6775, 0.915], ["O", 0.3357, 0.6696, 0.9546], ["O", 0.611, 0.1774, 0.9132], ["O", 0.3344, 0.408, 0.8494], ["O", 0.7815, 0.4461, 0.7071], ["Si", 0.4242, 0.8815, 0.7831], ["O", 0.8215, 0.6371, 0.6593], ["O", 0.1002, 0.9764, 0.9112], ["O", 0.4963, 0.0407, 0.9634], ["Si", 0.1999, 0.5104, 0.9383], ["Si", 0.8915, 0.2874, 0.6756], ["O", 0.3662, 0.2654, 0.7044], ["O", 0.1629, 0.3854, 0.8069], ["Si", 0.3514, 0.1193, 0.7176], ["O", 0.5533, 0.0232, 0.77], ["O", 0.7968, 0.0843, 0.7476], ["O", 0.4602, 0.8105, 0.8104], ["Si", 0.9294, 0.6211, 0.8432], ["Si", 0.2139, 0.8676, 0.8252], ["Si", 0.748, 0.325, 0.9226], ["Si", 0.4359, 0.3184, 0.6726], ["O", 0.8899, 0.6627, 0.9651], ["O", 0.8604, 0.0014, 0.7013], ["O", 0.7786, 0.9461, 0.9247], ["O", 0.0292, 0.0586, 0.8586], ["O", 0.8593, 0.16, 0.9593], ["O", 0.5096, 0.4934, 0.9568], ["O", 0.9893, 0.3182, 0.7041], ["Si", 0.3788, 0.7572, 0.8418], ["O", 0.2749, 0.1239, 0.959], ["O", 0.3629, 0.1415, 0.7529], ["O", 0.7072, 0.6672, 0.7759], ["O", 0.7208, 0.2825, 0.8427], ["O", 0.0966, 0.1309, 0.7995], ["O", 0.6726, 0.8158, 0.738], ["Si", 0.2843, 0.4792, 0.6685], ["O", 0.748, 0.2862, 0.7544], ["O", 0.1673, 0.8278, 0.6565], ["O", 0.9814, 0.0037, 0.9614], ["O", 0.7477, 0.8263, 0.8759], ["Si", 0.9145, 0.0741, 0.9409], ["O", 0.601, 0.9594, 0.7059], ["Si", 0.0971, 0.1004, 0.8917], ["O", 0.4976, 0.8961, 0.9192], ["Si", 0.6974, 0.1286, 0.8314], ["O", 0.4883, 0.1169, 0.7067], ["O", 0.8834, 0.687, 0.8698], ["O", 0.0163, 0.1555, 0.9128], ["Si", 0.1641, 0.8272, 0.6912], ["O", 0.8772, 0.3232, 0.9049], ["O", 0.8793, 0.1522, 0.6544], ["Si", 0.1275, 0.3966, 0.7249], ["Si", 0.3921, 0.3382, 0.8726], ["O", 0.1506, 0.3544, 0.6525], ["O", 0.2986, 0.9035, 0.7947], ["O", 0.9633, 0.5124, 0.8606], ["Si", 0.9817, 0.7127, 0.7398], ["O", 0.5024, 0.7788, 0.8634], ["O", 0.0674, 0.5685, 0.9606], ["O", 0.5302, 0.2751, 0.8006], ["O", 0.5881, 0.3929, 0.7501], ["Si", 0.7438, 0.4193, 0.7419], ["Si", 0.8502, 0.6243, 0.9025], ["Si", 0.7176, 0.1402, 0.7681], ["O", 0.5017, 0.4503, 0.8963], ["Si", 0.7248, 0.8002, 0.9099], ["O", 0.9267, 0.4149, 0.6539], ["Si", 0.4938, 0.7819, 0.9409], ["Si", 0.6595, 0.845, 0.8506], ["O", 0.214, 0.9805, 0.7063], ["Si", 0.2156, 0.9974, 0.9361], ["O", 0.6633, 0.7484, 0.8246], ["O", 0.3473, 0.3381, 0.7799], ["O", 0.703, 0.6245, 0.7126], ["O", 0.4777, 0.2752, 0.8563], ["O", 0.1299, 0.7565, 0.7542]]}, "definitions": "The barrier for holes is the channel's valence edge less the insulator's, and that for electrons is the insulator's conduction edge less the channel's. By our own rule, the glass's valence edge passes over one filled level for every 20 anions, which in oxides usually puts it 0.2 to 0.7 eV under the highest, and with nitrogen can put it further. Its conduction edge passes over up to as many empty levels that are spread over fewer than ten atoms.", "notes_on_the_results": {"known_limit": "Against 12 measured cases on GaN and SiC, ten of this method's conduction edges were within about 0.8 eV, as often high as low. MgO's was about 3 eV too low, and that of an oxide of Al and Ti 1.5 eV too high. So a change in the barrier for electrons between insulators was no better than predicting none. "}, "run_times": ["r²SCAN and HSE06 on the channel's crystal (4 atoms): 11 s on 16 vCPUs (Intel Xeon).", "melt, quench and vibrations of the glass with PET-MAD, 6 runs (117 atoms): 2,438 to 2,602 s each on 4 vCPUs (AMD EPYC).", "r²SCAN relaxation of the glass in the DFT code, 6 runs (117 atoms): 114 to 294 s each on 16 vCPUs (AMD EPYC, Intel Xeon).", "levels of the glass in the DFT code, once with HSE06 and twice with dielectric-dependent PBE0, 6 runs (117 atoms): 205 to 374 s each on 16 vCPUs (AMD EPYC, Intel Xeon).", "melt and quench of the insulator on the channel with PET-MAD, 10 runs (297 atoms): 925 to 2,233 s each on 16 vCPUs (AMD EPYC, Intel Xeon).", "r²SCAN relaxation of the stack in the DFT code, 10 runs (387 atoms): 253 to 471 s each on 16 vCPUs (AMD EPYC)."]}